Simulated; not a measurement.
{"formula": "CsInNpCl6", "space_group": "P312", "property": "Mössbauer parameters", "of": {"nucleus": "237Np"}, "method": {"name": "r²SCAN", "program": "dft", "known_error": "In our tests its isomer shifts missed 6 measured ones by 6 mm/s on average, of a range of 92."}, "notes": ["The parameters are for atoms at rest. They are calculated with harder PAW data than usual. Velocities are for the γ ray of 59.54 keV. They are calculated without the U, on the structure and in the magnetic order that r²SCAN+U gave. The coupling is eQVzz, for the ground level's tabulated quadrupole moment Q of +3886 mb (Stone, IAEA, INDC(NDS)-0833, 2021).", "The isomer shift is against NpAl₂, from the density at the nucleus by a straight line that is fitted to the measured shifts of 6 sites. So few sites, of which only one is in a metal, make the known error itself unsure. The one of Np(VI) was missed by 16 mm/s when it was left out of the fit. We haven't compared this nucleus's calculated couplings with measured ones.", "Spin–orbit coupling is left out, which can move the gradients at and beside In and Np. In our tests it moved some heavy elements' by next to nothing, and Bi's in Bi₂Se₃ by over half.", "The gradients are those of the magnetic state, whose order, uneven filling of the orbitals or slight distortion can give a site a gradient or an asymmetry that the structure's symmetry forbids.", "The remaining notes are on the crystal's structure and ground state.", "The ground state's moments on neptunium are the spins alone, without the orbital moments that spin–orbit coupling brings. The real moments on neptunium, and their order, may be quite different, or they may vanish.", "r²SCAN+U can choose the wrong magnetic order, or give one to a crystal that really has none."], "caution": "The crystal's structure or ground state is in some doubt; see the notes after the results.", "structure": {"cell": {"a": 7.794, "c": 6.885}, "sites": [["Cs", "1a", 0, 0, 0], ["In", "1d", "1/3", "2/3", 0.5], ["Np", "1f", "2/3", "1/3", 0.5], ["Cl", "6l", 0.397, 0.0495, 0.7162]], "relaxed_in": "r²SCAN+U (U = 1 eV on Np)", "starting_structure": "a calculated one from the Alexandria database"}, "values": {"sites": {"Np": {"isomer_shift_mm_per_s": -4, "quadrupole_coupling_mm_per_s": null}}}, "ground_state": {"method": "r²SCAN+U", "program": "dft", "energy_above_hull_meV_per_atom": 131, "magnetic_order": "ferromagnetic", "kind_of_order_is_decided_in_this_method": false}, "notes_on_the_results": {"notes": ["At Np the calculation gives a quadrupole coupling eQVzz of +8.65 mm/s, from Vzz = +4.42 along c and η = 0, with Vzz in 10²¹ V/m².", "No quadrupole coupling is given as a value, since the f shell may be partly filled, and this calculation can't be relied on for which of its orbitals are filled.", "No hyperfine field is given, since at Np it usually comes mostly from the 5f electrons' orbital moment, which needs spin–orbit coupling.", "The remaining notes are on the crystal's structure and ground state.", "The magnetic order is undecided, since the lowest states are too close to rank with confidence.", "The gap depends on the order: in r²SCAN+U and on the same k-points, another state, with opposed spins and no net moment, has a gap that is 0.08 eV wider.", "The electrons with a U may settle in several states, and this is the lowest that a search found in this cell."]}, "run_times": {"this_property": ["r²SCAN single point, 2 runs (9 atoms, spin-polarised): 46 s (36 k-points) and 92 s (150 k-points) on 4 vCPUs (Intel Xeon).", "r²SCAN single point with electric field gradients (9 atoms, 150 k-points, spin-polarised, 800 eV cutoff): 4.0 min on 4 vCPUs (Intel Xeon).", "Together these used 25 vCPU-minutes."]}}